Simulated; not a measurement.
{"formula": "Ca5(O2)(PO4)3", "space_group": "P6_3/m", "property": "band gap", "method": {"name": "HSE06, without phonons or spin–orbit coupling", "program": "The DFT code, with its own PAW data", "known_error": "We have no test on such magnets, and in our tests on 44 magnetic insulators of 3d metals HSE06 missed the measured gap by 0.7 eV on average."}, "notes": ["The remaining notes are on the crystal's structure and ground state.", "r²SCAN can give a metal moments that are too large, or that the real one lacks, and can choose the wrong order."], "caution": "The crystal's structure or ground state is in some doubt; see the notes after the results.", "structure": {"cell": {"a": 9.424, "c": 6.892}, "sites": [["Ca", "4f", "1/3", "2/3", 0.0014], ["Ca", "6h", 0.0026, 0.2501, 0.25], ["P", "6h", 0.4018, 0.3706, 0.25], ["O", "4e", 0, 0, 0.095], ["O", "6h", 0.1554, 0.6691, 0.25], ["O", "6h", 0.5321, 0.1236, 0.25], ["O", "12i", 0.0871, 0.3465, 0.5695]], "relaxed_in": "r²SCAN", "starting_structure": "a guess, made by putting other elements into another crystal's structure, and relaxing or resizing it with learned potentials"}, "values": {"band_gap_eV": 2.33, "gap_type": null, "least_direct_gap_eV": null, "sizes_of_the_largest_moments_within_atomic_spheres_μB": {"O": 0.35}}, "ground_state": {"method": "r²SCAN", "program": "dft", "energy_above_hull_meV_per_atom": 4, "band_gap_eV": 0.0, "magnetic_order": "ferromagnetic", "kind_of_order_is_decided_in_this_method": false}, "notes_on_the_results": {"notes": ["By itself the majority spin has a gap of 6.85 eV, and the minority spin one of 2.33.", "The band edges were sought over the whole zone, but the least direct gap wasn't.", "HSE06's state is the lowest that the DFT code found in a search among other orbitals, spin states and valences, in the ground state's cell and magnetic order.", "It lies 12 meV per atom below the state that HSE06 reaches without a search, which has no gap.", "Its electrons have less symmetry than the structure, which wasn't relaxed in that state.", "A distortion would probably widen the gap.", "The search can miss a lower state, and doesn't try orders of the charges or orbitals that need a larger cell.", "The gap is from a k-mesh of 36 points, and changes by under 1% on one of 96.", "The structure was relaxed as a metal's, since r²SCAN leaves it no gap.", "The remaining notes are on the crystal's structure and ground state.", "The magnetic order is undecided, since the lowest states are too close to rank with confidence.", "The crystal's O₂ or O₃ groups have unpaired electrons, which r²SCAN spreads into a band. The superoxides of K, Rb and Cs are really insulators (Kováčik et al., 2012, arXiv:1206.1423), and this crystal may well be one too."]}, "run_times": {"this_property": ["HSE06 single point (44 atoms, 36 k-points, spin-polarised): 3.2 min on 16 vCPUs (Intel Xeon).", "HSE06 search for a lower state of the electrons (44 atoms, 36 k-points, spin-polarised): 25 min on 16 vCPUs (Intel Xeon).", "HSE06 single point with a search for the band edges (44 atoms, 36 k-points, spin-polarised): 3.7 min on 16 vCPUs (Intel Xeon).", "HSE06 single point with a search for the band edges, on a denser k-mesh (44 atoms, 96 k-points, spin-polarised): 18 min on 16 vCPUs (Intel Xeon).", "Together these used 14 vCPU-hours."]}}